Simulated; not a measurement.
{"series": "Au in conducting nitrides, on a metal's site", "what_changes": "the host", "about": "These values are gathered from the members' own records, and the series may have further members that aren't given here. A pair of members is compared in the methods that have both. The methods disagree on it if two put it in opposite orders, each by more than any stated margin, and it's otherwise too close to tell if one is within that margin. Signs are counted likewise. A percentage is null where the mean size is within the margin. Agreement between methods doesn't show that they're right.", "quantities": [{"quantity": "the solution energy from the guest's element, with the replaced atom going to its own pure element, in eV", "methods_and_checks": ["Calculated in the DFT code at 0 K, at r²SCAN's structures, which began from a learned potential's search. The other methods are single points. These solution energies haven't been checked against measurements."], "members": [{"member": "TiN (Ti site)", "r²SCAN": 8.46, "PBEsol": 8.51, "RPBE": 7.93, "optB86b-vdW": 8.38}, {"member": "Ti₂AlN (Al site)", "r²SCAN": 0.17, "PBEsol": 0.01, "RPBE": 0.09, "optB86b-vdW": 0.07}, {"member": "Ti₂AlN (Ti site)", "r²SCAN": 2.87, "PBEsol": 2.92, "RPBE": 2.62, "optB86b-vdW": 2.82}, {"member": "Ti₂N (Ti site)", "r²SCAN": 4.06, "PBEsol": 4.04, "RPBE": 3.78, "optB86b-vdW": 3.93}, {"member": "ordered TiAlN₂ (Al site)", "r²SCAN": 7.13, "PBEsol": 7.0, "RPBE": 6.58, "optB86b-vdW": 6.96}, {"member": "ordered TiAlN₂ (Ti site)", "r²SCAN": 8.34, "PBEsol": 8.27, "RPBE": 7.7, "optB86b-vdW": 8.19}, {"member": "ordered Ti₂CN (Ti site)", "r²SCAN": 8.23, "PBEsol": 8.14, "RPBE": 7.73, "optB86b-vdW": 8.08}, {"member": "V₂N (V site)", "r²SCAN": 4.5, "PBEsol": 4.43, "RPBE": 4.2, "optB86b-vdW": 4.34}, {"member": "hexagonal VN (V site)", "r²SCAN": 7.82, "PBEsol": 7.47, "RPBE": 7.2, "optB86b-vdW": 7.47}, {"member": "Nb₂N (Nb site)", "r²SCAN": 3.25, "PBEsol": 3.28, "RPBE": 3.09, "optB86b-vdW": 3.19}, {"member": "Nb₄N₃ (Nb site)", "r²SCAN": 3.62, "PBEsol": 3.93, "RPBE": 3.47, "optB86b-vdW": 3.72}, {"member": "hexagonal NbN (Nb site)", "r²SCAN": 5.69, "PBEsol": 5.38, "RPBE": 5.19, "optB86b-vdW": 5.4}, {"member": "orthorhombic MoN (Mo site)", "note": "Its own record lists a doubt.", "r²SCAN": 4.97, "PBEsol": 4.88, "RPBE": 4.6, "optB86b-vdW": 4.84}, {"member": "tetragonal Mo₂N (Mo site)", "note": "Its own record lists a doubt.", "r²SCAN": 1.67, "PBEsol": 1.91, "RPBE": 1.6, "optB86b-vdW": 1.79}, {"member": "HfN (Hf site)", "r²SCAN": 5.85, "PBEsol": 6.22, "RPBE": 5.49, "optB86b-vdW": 6.0}, {"member": "Ta₂N (Ta site)", "r²SCAN": 3.44, "PBEsol": 3.41, "optB86b-vdW": 3.32}, {"member": "Ta₄N₅ (Ta site)", "r²SCAN": 6.16, "PBEsol": 6.76, "RPBE": 5.93, "optB86b-vdW": 6.49}, {"member": "Ta₅N₆ (Ta site)", "note": "Its own record lists a doubt.", "r²SCAN": 5.41, "PBEsol": 5.75, "RPBE": 5.16, "optB86b-vdW": 5.59}, {"member": "ordered Ta₄N₃ (Ta site)", "note": "Its own record lists a doubt.", "r²SCAN": 3.12, "PBEsol": 3.48, "RPBE": 2.97, "optB86b-vdW": 3.25}, {"member": "ordered TiTaN₂ (Ta site)", "r²SCAN": 5.56, "PBEsol": 6.26, "RPBE": 5.47, "optB86b-vdW": 5.99}, {"member": "ordered TiTaN₂ (Ti site)", "r²SCAN": 7.2, "PBEsol": 7.65, "RPBE": 6.94, "optB86b-vdW": 7.45}, {"member": "ε-TaN (Ta site)", "note": "Its own record lists a doubt.", "r²SCAN": 5.3, "PBEsol": 4.95, "RPBE": 4.82, "optB86b-vdW": 4.97}, {"member": "θ-TaN (Ta site)", "r²SCAN": 5.97, "PBEsol": 5.56, "RPBE": 5.37, "optB86b-vdW": 5.59}, {"member": "NbO-type WN (W site)", "r²SCAN": 5.24, "PBEsol": 5.13, "RPBE": 4.96, "optB86b-vdW": 5.1}, {"member": "tetragonal W₂N (W site)", "note": "Its own record lists a doubt.", "r²SCAN": 1.64, "PBEsol": 1.66, "RPBE": 1.44, "optB86b-vdW": 1.6}]}, {"quantity": "the migration barrier of the guest and a vacancy as a pair, along the easiest direction, in eV"}, {"quantity": "the activation energy at a fixed concentration of vacancies, in eV"}, {"quantity": "the binding energy of the lowest pair of the guest and a vacancy, positive where they attract, in eV"}]}